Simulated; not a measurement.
{"formula": "YO", "space_group": "R-3m", "property": "band gap", "method": {"name": "HSE06, without phonons or spin–orbit coupling", "program": "dft", "known_error": "In our tests HSE06 closed several narrow gaps, of up to 0.3 eV, and an optical one of 0.75 eV. A zero can also be false where the real crystal has a lower symmetry."}, "notes": ["The calculation keeps the crystal's symmetry, so it could miss a gap that needs orbitals or charges to order, or atoms to pair."], "caution": "The crystal's structure or ground state is in some doubt; see the notes after the results.", "structure": {"cell": {"a": 3.596, "c": 19.363}, "sites": [["Y", "3a", 0, 0, 0], ["Y", "3b", 0, 0, 0.5], ["O", "6c", 0, 0, 0.1131]], "relaxed_in": "r²SCAN", "starting_structure": "a calculated one from the Alexandria database"}, "values": {"band_gap_eV": 0.0}, "ground_state": {"method": "r²SCAN", "program": "dft", "energy_above_hull_meV_per_atom": 88, "band_gap_eV": 0.0, "magnetic_order": "none"}, "notes_on_the_results": {"notes": ["The valence and conduction bands overlap, by at least 0.28 eV.", "The remaining notes are on the crystal's structure and ground state.", "The ground state's bands, in r²SCAN, touch or overlap only slightly, and that functional can close a real gap."]}, "run_times": {"this_property": ["HSE06 single point with band energies (4 atoms, 256 k-points, bands at 11 k-points): 77 s on 16 vCPUs (AMD EPYC)."]}}